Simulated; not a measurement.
{"formula": "Sr3Sn2N2", "space_group": "I4/mmm", "property": "electric field gradients and quadrupole couplings", "method": {"name": "r²SCAN", "program": "dft", "known_error": "In our tests on 74 crystals, 83 quadrupole couplings of various elements lay typically 10% from the measured ones, and within 25% four times in five, though small ones can be far off."}, "notes": ["The gradients are for atoms at rest. Vzz is the tensor's principal value of largest size. A coupling is the size of eQVzz/h, for the isotope's tabulated quadrupole moment Q (Stone, IAEA, INDC(NDS)-0833, 2021). A site's number counts its element's sites in the structure's order.", "Spin–orbit coupling is left out, which can move the gradients at and beside Sn. In our tests it moved some heavy elements' by next to nothing, and Bi's in Bi₂Se₃ by over half."], "caution": "Some of these results are doubtful; see the notes after them.", "values": {"sites": {"Sr1": {"Vzz_1e21_V_per_m2": -4.36, "asymmetry": 0.0, "isotope": "87Sr", "quadrupole_coupling_size_MHz": 32.2, "highest_NQR_line_MHz": 5.36}, "Sr2": {"Vzz_1e21_V_per_m2": 5.7, "asymmetry": 0.0, "isotope": "87Sr", "quadrupole_coupling_size_MHz": 42.0, "highest_NQR_line_MHz": 7.0}, "Sn": {"Vzz_1e21_V_per_m2": -18.5, "asymmetry": 0.0}, "N": {"Vzz_1e21_V_per_m2": 4.45, "asymmetry": 0.0, "Vzz_axis": "along c (towards a neighbouring Sn)", "isotope": "14N", "quadrupole_coupling_size_MHz": 2.2, "highest_NQR_line_MHz": 1.65}}}, "structure": {"cell": {"a": 3.867, "c": 22.239}, "sites": [["Sr", "2a", 0, 0, 0], ["Sr", "4e", 0, 0, 0.1953], ["Sn", "4e", 0, 0, 0.4017], ["N", "4e", 0, 0, 0.3095]], "relaxed_in": "r²SCAN", "starting_structure": "a calculated one, made by putting other elements into a structure from the Materials Project or the Crystallography Open Database and relaxing it with the learned potential PET-OMat"}, "ground_state": {"method": "r²SCAN", "program": "dft", "energy_above_hull_meV_per_atom": 28, "magnetic_order": "none"}, "notes_on_the_results": {"notes": ["By Löwdin's projections, N's p orbital along the axis of Vzz holds 1.25 electrons, and the two across it 1.47 each on average. These counts move charge from anions to cations, so they compare only between sites with like neighbours, and to about 0.03 electron. In our tests such counts followed large changes of a gradient, but not always those of about 10%.", "At Sr1, Sr2 and Sn, a coarser mesh of k-points may change the gradient by up to a quarter, or by 0.04 × 10²¹ V/m² where it is small."]}, "run_times": {"this_property": ["r²SCAN single point with electric field gradients (7 atoms, 2,700 k-points): 10 s on 16 vCPUs (AMD EPYC).", "r²SCAN single point with electric field gradients (7 atoms, 1,152 k-points): 20 s on 4 vCPUs (AMD EPYC).", "r²SCAN single point (7 atoms, 675 k-points): 16 s on 4 vCPUs (AMD EPYC).", "Together these used 5.1 vCPU-minutes."]}}